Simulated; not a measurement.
{"material": "amorphous Sb₅Se₈₇Te₈", "family": "infrared chalcogenide glasses", "design": {"base": "Se", "second": "Te", "second_percent": 8, "third": "Sb", "third_percent": 5, "fourth": null, "fourth_percent": 0}, "nominal_atomic_percent": {"Sb": 5.0, "Se": 87.0, "Te": 8.0}, "method": "One cell of this glass, which learned potentials quenched from the melt and DFT then relaxed. One cell's values scatter about the glass's. The melts were cooled under a load, which was chosen to bring six trial glasses near their measured densities. So fast a quench leaves more disorder than a real glass has, and the composition may really crystallise or unmix. VASP then calculated the cells in r²SCAN+rVV10 at one k-point, without spin. A cell counts as relaxed if no force is over 0.15 eV/Å. A learned potential proposes how the ions follow a strain or a field, and directions in which it slides are pinned. That can leave one cell's modulus a fifth too high. The moduli are Voigt's averages, an upper bound. Neighbours are counted within 0.4 Å of the sum of their covalent radii but not across four-membered rings, and their means are over the atoms. The mean bond length averages each kind of bond's median. The formation energy is from the elements' crystals and molecules, whose runs had their own cutoff and k-meshes, with no correction. The electrons' responses are plain r²SCAN's. The spectrum is of independent electrons on a finer mesh, with the empty bands raised by HSE06's shift. Tauc's line is fitted where α is 100,000 to 400,000 per cm. The index is at 1550 nm, from that spectrum alone. The index leaves out the defects' absorption, below the Tauc gap or under 0.25 eV in r²SCAN. A nearly gapless cell's index can be a fifth from the others'.", "check_against_measurements": {"summary": "Against measurements on chalcogenide films and glasses, this method's mean error, and its root-mean-square error in a change, were: density 3% low and 4% (32 cases, and 1 with no value); Young's modulus 14% low and 20% (32 cases); index 7% high and 11% (18 cases); dielectric constant κ 4% high and 24% (8 cases, and 2 with no value); Tauc gap 22% low and 29% (27 cases). Over amorphous materials of all sorts, they were 1% high and 2% for 50 bond lengths, and 1% high and 13% for 53 coordination numbers. Between like materials the Tauc gap did no better than predicting no change. There were too few cases to judge dielectric constant κ. No formation energy or thermal conductivity was compared.", "properties": {"density": {"bar": "met", "least_change_taken_as_resolved": "10%"}, "Young's modulus": {"bar": "missed, with an error in a change of 20%, against a bar of 13% and 44% for predicting no change", "least_change_taken_as_resolved": "22%"}, "refractive index": {"bar": "missed, with an error in a change of 11%, against a bar of 3.5% and 22% for predicting no change", "least_change_taken_as_resolved": "13%"}, "mean bond length": {"bar": "missed, with an error in a change of 2.7% among films, against a bar of 2% and 22% for predicting no change", "least_change_taken_as_resolved": "4%"}, "mean coordination number": {"bar": "missed, with an error in a change of 13% (15% among films), against a bar of 10% and 69% for predicting no change", "least_change_taken_as_resolved": "17%"}}, "failed": {"Tauc gap, between like materials": "an error in a change of 29%, against a bar of 9% and 24% for predicting no change"}}, "atoms_in_the_cell": {"Sb": 6, "Se": 88, "Te": 8}, "density_g_per_cm3": 4.508, "youngs_modulus_gpa": 14.152, "mean_coordination": 2.078, "mean_bond_length_angstrom": 2.452, "formation_energy_ev_per_atom": 0.067, "refractive_index": 3.14, "tauc_gap_ev": 1.113, "bulk_modulus_gpa": 11.463, "shear_modulus_gpa": 5.467, "hse06_gap_between_levels_at_gamma_ev": 0.382, "failures": ["It gave no response to a field. Its gap in r²SCAN is under 0.25 eV, which is too narrow for a finite field."], "structure_from_the_learned_potential": {"cubic_cell_side_angstrom": 14.76, "positions_angstrom": {"Sb": [[13.805, 14.434, 7.71], [9.817, 10.088, 1.289], [12.089, 13.106, 2.115], [1.373, 0.394, 3.093], [0.797, 8.111, 8.414], [6.164, 3.327, 3.739]], "Se": [[10.516, 0.47, 1.814], [10.21, 12.158, 7.48], [8.597, 13.753, 1.868], [3.867, 3.071, 11.829], [13.297, 10.493, 3.166], [0.921, 8.451, 4.819], [10.417, 14.516, 10.572], [8.692, 3.222, 4.37], [2.357, 10.874, 14.444], [2.792, 11.339, 8.716], [5.204, 8.329, 8.166], [6.277, 0.084, 8.78], [8.957, 4.452, 11.232], [5.257, 4.949, 0.092], [9.892, 3.098, 9.551], [10.988, 10.891, 10.984], [9.69, 6.587, 10.7], [13.828, 0.893, 10.125], [13.625, 5.93, 6.334], [14.19, 3.685, 12.45], [2.849, 2.611, 2.142], [1.397, 4.97, 12.089], [10.17, 12.266, 3.73], [5.722, 11.433, 2.481], [3.902, 10.839, 5.694], [1.517, 4.438, 2.685], [11.743, 8.838, 2.553], [11.207, 11.801, 14.757], [13.091, 7.827, 7.602], [5.786, 0.299, 13.335], [2.227, 11.159, 12.07], [5.859, 4.423, 9.444], [4.953, 7.839, 12.494], [4.117, 12.883, 1.63], [14.087, 6.838, 4.165], [2.599, 1.296, 12.393], [5.933, 5.739, 12.734], [10.927, 3.614, 14.617], [12.027, 4.887, 3.084], [5.55, 13.236, 10.376], [9.756, 8.334, 14.074], [2.286, 3.86, 8.168], [8.833, 0.916, 5.03], [0.653, 10.691, 7.902], [0.07, 10.389, 11.596], [7.351, 4.634, 1.111], [8.838, 13.8, 12.059], [5.877, 1.294, 0.718], [3.867, 9.458, 9.718], [0.756, 12.767, 4.386], [12.674, 5.167, 11.411], [10.598, 10.195, 8.693], [0.56, 4.982, 9.274], [8.183, 9.724, 13.007], [2.043, 5.291, 14.422], [9.715, 9.345, 5.668], [6.118, 5.719, 4.832], [13.147, 1.574, 1.68], [11.639, 2.022, 13.083], [11.356, 0.431, 7.137], [0.473, 13.904, 10.855], [1.946, 7.605, 14.592], [3.914, 14.5, 3.376], [6.983, 7.241, 3.272], [9.948, 7.073, 5.396], [0.339, 1.689, 6.614], [7.589, 12.171, 10.848], [1.432, 14.335, 0.553], [0.572, 12.143, 0.448], [0.248, 8.159, 11.007], [5.178, 2.688, 6.171], [4.067, 5.452, 8.379], [4.482, 9.809, 3.631], [9.243, 6.583, 3.191], [12.171, 12.846, 10.78], [6.141, 2.036, 11.894], [5.968, 11.648, 6.461], [13.412, 13.595, 4.958], [12.834, 6.739, 14.324], [6.08, 9.308, 13.947], [7.315, 14.52, 3.785], [11.661, 2.667, 6.374], [13.431, 0.789, 14.292], [2.557, 0.036, 10.371], [2.099, 4.717, 5.004], [7.95, 2.349, 0.596], [13.574, 2.566, 5.018], [8.769, 7.017, 8.554]], "Te": [[11.888, 11.141, 5.436], [7.237, 3.252, 7.551], [13.164, 4.436, 0.929], [3.102, 7.017, 5.125], [12.437, 3.981, 9.169], [14.413, 8.127, 0.956], [5.212, 14.14, 6.554], [7.602, 9.265, 8.591]]}}, "structure_relaxed_by_dft": {"cubic_cell_side_angstrom": 14.744, "positions_angstrom": {"Sb": [[13.669, 14.436, 8.003], [9.747, 10.304, 1.114], [12.13, 13.259, 2.073], [1.32, 0.416, 3.077], [0.754, 8.184, 8.278], [5.943, 3.597, 3.924]], "Se": [[10.991, 0.934, 2.051], [10.665, 11.969, 7.553], [8.453, 13.773, 2.307], [4.14, 2.872, 11.73], [13.144, 10.501, 3.111], [0.972, 8.288, 4.998], [10.355, 14.137, 10.945], [8.486, 3.19, 4.248], [2.747, 10.944, 14.525], [2.791, 11.256, 8.794], [5.001, 8.288, 7.498], [5.97, 0.035, 8.966], [8.832, 4.604, 11.067], [5.164, 4.851, 0.207], [9.977, 2.944, 9.793], [11.509, 10.56, 11.03], [9.537, 6.684, 10.31], [13.822, 0.819, 10.433], [13.529, 5.829, 6.307], [14.224, 3.913, 12.389], [2.159, 2.658, 1.504], [1.568, 4.981, 12.191], [10.054, 12.401, 3.439], [5.645, 11.586, 2.527], [3.548, 10.94, 5.546], [0.951, 4.073, 2.896], [11.567, 8.939, 2.49], [11.297, 11.974, 14.656], [12.987, 7.679, 7.653], [6.203, 0.173, 13.305], [2.552, 11.132, 12.132], [5.942, 4.806, 9.607], [4.867, 7.768, 12.565], [4.197, 13.193, 1.655], [13.963, 6.855, 4.181], [2.899, 1.102, 12.354], [5.84, 5.671, 12.836], [10.937, 3.779, 14.411], [11.919, 5.166, 2.834], [5.489, 12.919, 10.356], [9.779, 8.431, 13.955], [2.315, 3.698, 8.802], [8.54, 1.125, 5.39], [0.582, 10.765, 7.949], [0.395, 10.305, 11.679], [7.263, 4.652, 1.226], [8.871, 12.735, 11.935], [6.314, 1.073, 0.832], [3.819, 9.233, 9.351], [0.719, 12.796, 4.508], [12.729, 5.397, 11.276], [10.525, 10.04, 8.815], [0.507, 5.056, 9.038], [8.07, 9.636, 12.871], [2.084, 5.434, 14.434], [9.998, 9.401, 5.44], [6.207, 6.035, 4.919], [13.149, 1.716, 1.474], [11.577, 2.152, 12.915], [11.21, 0.465, 7.456], [0.56, 13.784, 10.998], [2.13, 7.806, 14.587], [3.876, 14.706, 3.486], [6.943, 7.448, 3.211], [10.014, 7.109, 5.164], [0.162, 1.721, 6.829], [7.518, 11.744, 10.221], [1.242, 14.229, 0.595], [0.772, 11.915, 0.558], [0.601, 8.1, 10.986], [5.075, 2.905, 6.366], [3.925, 5.504, 8.722], [4.217, 9.976, 3.482], [9.213, 6.694, 2.977], [12.363, 12.623, 10.735], [6.471, 1.922, 11.917], [5.625, 11.707, 6.363], [13.291, 13.4, 5.153], [13.0, 7.208, 14.178], [6.035, 9.238, 13.975], [7.193, 14.336, 4.268], [11.508, 2.591, 6.436], [13.355, 0.854, 14.063], [2.6, 14.639, 10.292], [2.186, 4.478, 4.899], [8.121, 2.504, 0.585], [13.392, 2.225, 5.104], [8.712, 6.868, 8.094]], "Te": [[12.391, 10.88, 5.736], [7.095, 3.155, 7.837], [13.1, 4.87, 0.683], [3.13, 6.82, 4.753], [12.327, 3.992, 9.185], [14.647, 8.304, 1.014], [4.913, 14.191, 6.664], [7.43, 9.057, 7.793]]}}, "run_times": ["melt and quench on a learned NEP in LAMMPS, and an anneal on PET-MAD-S 1.6, 6 runs (97 to 103 atoms): 696 to 1,310 s each on 4 vCPUs (AMD EPYC, Intel Xeon).", "r²SCAN+rVV10 relaxation in VASP, 6 runs (97 to 103 atoms): 958 to 2,122 s each on 16 vCPUs (AMD EPYC, Intel Xeon).", "a step, with no result, 3 runs: 100 to 103 s each on 16 vCPUs (AMD EPYC, Intel Xeon).", "r²SCAN+rVV10 elastic constants in VASP, 5 runs (97 to 103 atoms): 1,033 to 1,589 s each on 16 vCPUs (AMD EPYC, Intel Xeon).", "HSE06 levels in VASP, 3 runs (97 to 102 atoms): 187 to 270 s each on 16 vCPUs (AMD EPYC, Intel Xeon).", "r²SCAN optical spectrum in VASP, 3 runs (97 to 102 atoms): 738 to 862 s each on 16 vCPUs (AMD EPYC, Intel Xeon)."]}